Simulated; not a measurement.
{"material": "Pm-3m Ti₃InN(100) on P4₂/mnm IrO₂(110)", "family": "joints between two conductors", "design": {"substrate": "IrO2", "film": "Ti3InN", "fit": 1}, "method": "One abrupt interface between two stoichiometric slabs in vacuum, at 0 K, with the film strained to the substrate. Indices are on the axes of each space group's standard setting. Each crystal was relaxed beforehand in r²SCAN+rVV10 in VASP. The learned potential PET-MAD ranked its faces and endings, and with D3 chose the arrangement, and but for magnetic metals and some other magnets set the film's thinning and inner displacements and each slab's far face, which DFT holds as they are. r²SCAN+rVV10 in our DFT code (PAW, 480 eV, dipole correction) relaxed up to 6 Å on each side of the interface, and the same atoms of each slab alone, for up to three pairs of endings. The values are those of the pair with the highest work of separation less the cost of its two cuts, which is the potential's less what the bare slabs gain in DFT.", "check_against_measurements": {"summary": "The works were compared with published values for 30 pairs. The 6 pairs of solid elements, whose values rest on estimated surface energies, were 0.27 J/m² off (root mean square), but the 24 of a metal on a carbide, nitride or boride, mostly measured as liquid drops and then raised by 28% (the median by which the solid metals' calculated surface energies exceed their liquids' measured surface tensions), were 1.3 J/m² too high on average, and their differences hardly beat predicting none (1.15 against 1.26 J/m²). The work functions of 41 faces, nearly all of elements, were 0.31 eV off, and 0.11 eV too low on average. Works between other compounds, and the distance, are unchecked. About a fifth of the library was added after this comparison: most of its magnets, ordered alloys and semimetals, every crystal of over 24 atoms, and those with Pr, Nd or a noble gas.", "properties": {"work of separation": {"bar": "missed, with an error in a change of 1.18 J/m², against a bar of 0.45 and 1.44 for predicting no change", "least_change_taken_as_resolved": "1.45 J/m²"}, "contact potential": {"bar": "missed, with an error in a change of 0.41 eV, against a bar of 0.30 and 0.82 for predicting no change", "least_change_taken_as_resolved": "0.45 eV"}}}, "warnings": ["Nothing tests how far the two crystals would react in time, or whether this interface could be grown. Other faces, endings or oxygen contents can give very different values."], "caution": "Some of these results are doubtful; see the notes after them.", "substrate": {"formula": "IrO2", "space_group": "P4_2/mnm", "lattice_lengths_A": [4.47, 4.47, 3.159], "face": "(110)", "cells_in_the_ending": 1, "outer_planes_before_relaxing": "O, Ir₂O₂ at 1.2 Å, O at 2.4 Å", "on_the_relaxed_bare_face": "each element's outermost atom lies at a depth of 0.0 Å for O and 1.2 Å for Ir", "bare_work_function_eV": 6.03}, "film": {"formula": "Ti3InN", "space_group": "Pm-3m", "lattice_lengths_A": [4.179, 4.179, 4.179], "face": "(100)", "cells_in_the_ending": 1, "outer_planes_before_relaxing": "Ti₂N, TiIn at 2.1 Å", "on_the_relaxed_bare_face": "each element's outermost atom lies at a depth of 0.0 Å for N, 0.2 Å for Ti and 2.4 Å for In", "note": "The lattice lengths are the unstrained crystal's, and the bare levels the strained film's.", "bare_work_function_eV": 3.63}, "fit": "5 cells of Ti₃InN(100) on 4 of IrO₂(110), with [02-1] along [1-12], in 79.9 Å² and 171 atoms; the film is strained by −4.3% and −4.4% in the plane and +5.4% along its normal", "values": {"work_of_separation_J_per_m2": 5.02, "shortest_distance_across_A": 1.87, "contact_potential_eV": -2.4}, "standard_errors": {}, "definitions": {"work_of_separation_J_per_m2": "The energy to part the interface into two relaxed slabs, with the film still strained.", "shortest_distance_across_A": "The shortest distance between an atom of the substrate and one of the film.", "contact_potential_eV": "The film's work function less the substrate's, on the bare faces that join."}, "search": ["the learned potential PET-MAD, with D3's dispersion, relaxed 32 placings of 2 pairs of endings, and has a work of separation of 5.35 J/m² for this one", "IrO₂ ends, before relaxing and in one cell of its face, in O, Ir₂O₂ at 1.2 Å, O at 2.4 Å", "Ti₃InN ends, before relaxing and in one cell of its face, in Ti₂N, TiIn at 2.1 Å"], "other_endings": [], "bonding": "shortest distance across 1.87 Å (Ti–O, the film's atom first); contacts within 1.17 times their covalent radii and 0.7 Å of both atoms' shortest: Ti–O 20.0 per nm² at 1.87–2.23 Å, Ti–Ir 7.5 per nm² at 2.44–2.70 Å", "structure": {"cell_A": [[6.318, 6.322, 0.0], [-6.318, 6.322, 0.0], [0.0, 0.0, 38.4]], "symbols": "O Ir Ir O O O O Ir Ir O O O O Ir Ir O O O O Ir Ir O O O O Ir Ir O O O O Ir Ir O O O O Ir Ir O O O O Ir Ir O O O O Ir Ir O O O O Ir Ir O O O O Ir Ir O O O O Ir Ir O O O O Ir Ir O O O O Ir Ir O O O O Ir Ir O O O O Ir Ir O O O Ti In Ti Ti N Ti In Ti Ti N Ti In Ti Ti N Ti In Ti Ti N Ti In Ti Ti N Ti In Ti Ti N Ti In Ti Ti N Ti In Ti Ti N Ti In Ti Ti N Ti In Ti Ti N Ti In Ti Ti N Ti In Ti Ti N Ti In Ti Ti N Ti In Ti Ti N Ti In Ti Ti N", "substrate_atoms": 96, "positions_from_the_learned_potential_A": [[-3.16, 6.34, 6.93], [3.16, 3.18, 8.16], [-1.58, 6.34, 8.08], [-1.58, 8.3, 8.04], [-1.58, 10.7, 8.04], [-3.16, 6.33, 9.33], [-3.16, 9.46, 10.08], [-3.16, 6.32, 11.27], [-1.58, 9.48, 11.28], [4.74, 5.11, 11.27], [-1.58, 7.53, 11.27], [-3.16, 9.48, 12.5], [-3.16, 6.32, 13.24], [-3.16, 9.47, 14.43], [-1.58, 6.32, 14.46], [-1.58, 8.26, 14.44], [-1.58, 10.69, 14.47], [-3.16, 6.34, 15.64], [-3.19, 9.45, 16.37], [-3.21, 6.17, 17.74], [-1.76, 9.39, 17.66], [4.73, 5.0, 18.08], [-1.66, 7.42, 17.89], [-3.55, 8.55, 20.22], [-0.0, 0.02, 6.93], [-0.0, 3.18, 8.16], [-4.74, 6.34, 8.08], [1.58, 1.98, 8.04], [1.58, 4.38, 8.04], [-0.0, 0.01, 9.33], [-0.0, 3.14, 10.08], [0.0, 12.64, 11.27], [1.58, 3.16, 11.28], [1.58, 5.11, 11.27], [-4.74, 7.53, 11.27], [-0.0, 3.16, 12.5], [0.0, 0.0, 13.24], [0.02, 3.16, 14.45], [-4.75, 6.32, 14.46], [1.58, 1.94, 14.42], [1.59, 4.37, 14.45], [6.28, 6.35, 15.67], [0.06, 3.08, 16.38], [0.06, 12.51, 17.85], [1.7, 3.19, 17.65], [1.64, 5.14, 17.51], [-4.72, 7.49, 17.94], [-0.05, 3.4, 18.88], [-0.0, 6.34, 6.93], [-0.0, 9.5, 8.16], [1.58, 6.34, 8.08], [1.58, 8.3, 8.04], [1.58, 10.7, 8.04], [-0.0, 6.33, 9.33], [-0.0, 9.46, 10.08], [0.0, 6.32, 11.27], [1.58, 9.48, 11.28], [-4.74, 5.11, 11.27], [1.58, 7.53, 11.27], [-0.0, 9.48, 12.5], [-0.0, 6.32, 13.24], [0.0, 9.47, 14.46], [1.59, 6.32, 14.49], [1.58, 8.26, 14.45], [1.57, 10.69, 14.46], [-0.01, 6.32, 15.69], [-0.02, 9.34, 16.41], [0.02, 6.28, 17.84], [1.56, 9.41, 17.61], [-4.76, 5.02, 17.33], [1.59, 7.48, 18.1], [-0.1, 9.24, 18.79], [3.16, 6.34, 6.93], [-3.16, 3.18, 8.16], [4.74, 6.34, 8.08], [-1.58, 1.98, 8.04], [-1.58, 4.38, 8.04], [3.16, 6.33, 9.33], [3.16, 9.46, 10.08], [3.16, 6.32, 11.27], [-1.58, 3.16, 11.28], [-1.58, 5.11, 11.27], [4.74, 7.53, 11.27], [3.16, 9.48, 12.5], [3.16, 6.32, 13.24], [3.16, 9.47, 14.44], [4.73, 6.32, 14.48], [-1.57, 1.95, 14.45], [-1.57, 4.36, 14.48], [3.18, 6.34, 15.72], [3.17, 9.35, 16.38], [3.19, 6.28, 17.99], [-1.52, 3.1, 17.54], [-1.58, 5.03, 17.82], [4.83, 7.48, 18.09], [-3.03, 3.11, 18.76], [2.52, 8.71, 31.2], [1.26, 11.24, 31.47], [-3.16, 4.28, 29.19], [0.63, 9.34, 29.19], [2.52, 8.7, 29.08], [2.53, 8.71, 26.96], [1.26, 11.24, 26.95], [-3.13, 4.27, 24.79], [0.64, 9.35, 24.79], [2.53, 8.71, 24.81], [2.55, 8.68, 22.66], [1.28, 11.26, 22.6], [-3.25, 4.27, 20.23], [0.6, 9.48, 20.46], [2.39, 8.58, 20.73], [-0.01, 1.12, 31.2], [-1.27, 3.65, 31.47], [0.63, 3.02, 29.19], [4.42, 8.08, 29.19], [-0.0, 1.12, 29.08], [0.0, 1.12, 26.96], [-1.26, 3.65, 26.95], [0.59, 3.03, 24.83], [4.42, 8.07, 24.78], [0.0, 1.12, 24.78], [-0.01, 1.11, 22.59], [-1.25, 3.64, 22.54], [0.94, 2.87, 20.38], [4.32, 8.12, 19.99], [0.0, 1.12, 20.58], [1.26, 4.92, 31.2], [-0.01, 7.44, 31.47], [1.89, 6.81, 29.19], [-0.64, 5.55, 29.19], [1.26, 4.91, 29.08], [1.27, 4.91, 26.96], [0.0, 7.44, 26.95], [1.89, 6.81, 24.76], [-0.63, 5.55, 24.75], [1.26, 4.91, 24.75], [1.3, 4.9, 22.54], [-0.01, 7.45, 22.59], [1.69, 6.81, 20.03], [-0.6, 5.15, 19.92], [1.39, 4.86, 20.52], [-1.27, 9.97, 31.2], [3.78, 6.18, 31.47], [-0.64, 11.87, 29.19], [3.15, 4.28, 29.19], [-1.27, 9.97, 29.08], [-1.26, 9.97, 26.96], [3.79, 6.18, 26.95], [-0.64, 11.88, 24.78], [3.16, 4.31, 24.78], [-1.26, 9.97, 24.81], [-1.32, 10.0, 22.63], [3.8, 6.2, 22.58], [-0.68, 11.94, 20.07], [3.23, 4.23, 19.77], [-1.39, 10.04, 20.72], [-2.53, 6.18, 31.2], [-3.8, 8.71, 31.47], [-1.9, 8.07, 29.19], [-4.43, 6.81, 29.19], [-2.53, 6.18, 29.08], [-2.53, 6.18, 26.96], [-3.79, 8.71, 26.95], [-1.89, 8.06, 24.78], [-4.44, 6.77, 24.8], [-2.53, 6.17, 24.75], [-2.5, 6.18, 22.52], [-3.82, 8.69, 22.82], [-1.68, 7.97, 19.83], [-4.38, 6.74, 19.86], [-2.34, 6.1, 20.55]], "relaxed_positions_A": [[-3.16, 6.34, 6.93], [3.16, 3.18, 8.16], [-1.58, 6.34, 8.08], [-1.58, 8.3, 8.04], [-1.58, 10.7, 8.04], [-3.16, 6.33, 9.33], [-3.16, 9.46, 10.08], [-3.16, 6.32, 11.27], [-1.58, 9.48, 11.28], [4.74, 5.11, 11.27], [-1.58, 7.53, 11.27], [-3.16, 9.48, 12.5], [-3.16, 6.32, 13.24], [-3.16, 9.47, 14.42], [-1.58, 6.32, 14.45], [-1.58, 8.26, 14.42], [-1.58, 10.7, 14.49], [-3.14, 6.35, 15.65], [-3.18, 9.28, 16.35], [-3.21, 6.14, 17.78], [-1.77, 9.41, 17.66], [4.71, 5.04, 17.63], [-1.66, 7.44, 18.01], [-4.04, 8.32, 20.24], [-0.0, 0.02, 6.93], [-0.0, 3.18, 8.16], [-4.74, 6.34, 8.08], [1.58, 1.98, 8.04], [1.58, 4.38, 8.04], [-0.0, 0.01, 9.33], [-0.0, 3.14, 10.08], [0.0, 12.64, 11.27], [1.58, 3.16, 11.28], [1.58, 5.11, 11.27], [-4.74, 7.53, 11.27], [0.0, 3.16, 12.5], [0.0, 0.0, 13.24], [0.0, 3.15, 14.44], [-4.74, 6.33, 14.44], [1.58, 1.95, 14.39], [1.58, 4.37, 14.47], [6.3, 6.42, 15.62], [0.02, 2.99, 16.37], [0.05, 12.5, 17.68], [1.69, 3.13, 17.6], [1.59, 5.09, 17.4], [-4.74, 7.42, 17.97], [-0.02, 3.18, 18.8], [-0.0, 6.34, 6.93], [-0.0, 9.5, 8.16], [1.58, 6.34, 8.08], [1.58, 8.3, 8.04], [1.58, 10.7, 8.04], [-0.0, 6.33, 9.33], [-0.0, 9.46, 10.08], [0.0, 6.32, 11.27], [1.58, 9.48, 11.28], [-4.74, 5.11, 11.27], [1.58, 7.53, 11.27], [0.0, 9.48, 12.5], [0.0, 6.32, 13.24], [-0.0, 9.47, 14.47], [1.58, 6.32, 14.48], [1.57, 8.26, 14.43], [1.57, 10.7, 14.46], [0.0, 6.37, 15.68], [-0.02, 9.33, 16.43], [-0.01, 6.25, 17.78], [1.55, 9.42, 17.63], [-4.73, 5.01, 17.21], [1.53, 7.44, 18.16], [-0.1, 9.66, 18.82], [3.16, 6.34, 6.93], [-3.16, 3.18, 8.16], [4.74, 6.34, 8.08], [-1.58, 1.98, 8.04], [-1.58, 4.38, 8.04], [3.16, 6.33, 9.33], [3.16, 9.46, 10.08], [3.16, 6.32, 11.27], [-1.58, 3.16, 11.28], [-1.58, 5.11, 11.27], [4.74, 7.53, 11.27], [3.16, 9.48, 12.5], [3.16, 6.32, 13.24], [3.14, 9.47, 14.45], [4.73, 6.33, 14.46], [-1.59, 1.95, 14.42], [-1.58, 4.37, 14.48], [3.17, 6.39, 15.72], [3.13, 9.28, 16.39], [3.14, 6.21, 17.97], [-1.56, 3.0, 17.53], [-1.56, 4.99, 17.61], [4.76, 7.42, 18.13], [-3.06, 3.0, 18.83], [2.13, 8.42, 31.27], [0.86, 10.95, 31.54], [-3.56, 3.99, 29.25], [0.23, 9.05, 29.26], [2.13, 8.42, 29.15], [2.13, 8.42, 27.03], [0.87, 10.95, 27.02], [-3.49, 3.97, 24.84], [0.26, 9.08, 24.83], [2.13, 8.42, 24.89], [2.16, 8.41, 22.73], [0.88, 10.97, 22.64], [-3.58, 4.07, 20.31], [0.22, 9.12, 20.58], [2.06, 8.37, 20.75], [-0.4, 0.83, 31.27], [-1.66, 3.36, 31.54], [0.23, 2.73, 29.25], [4.02, 7.79, 29.26], [-0.4, 0.83, 29.15], [-0.39, 0.83, 27.03], [-1.66, 3.36, 27.02], [0.17, 2.75, 24.86], [4.02, 7.76, 24.83], [-0.4, 0.83, 24.87], [-0.4, 0.83, 22.67], [-1.66, 3.35, 22.59], [0.4, 2.63, 20.62], [4.0, 7.84, 20.09], [-0.45, 0.73, 20.55], [0.86, 4.63, 31.27], [-0.4, 7.15, 31.54], [1.5, 6.52, 29.25], [-1.03, 5.26, 29.26], [0.86, 4.62, 29.15], [0.87, 4.62, 27.03], [-0.39, 7.16, 27.02], [1.49, 6.52, 24.81], [-1.02, 5.27, 24.77], [0.87, 4.63, 24.87], [0.9, 4.6, 22.66], [-0.4, 7.15, 22.62], [1.39, 6.56, 19.99], [-0.94, 4.85, 19.56], [0.89, 4.68, 20.62], [-1.66, 9.68, 31.27], [3.39, 5.89, 31.54], [-1.03, 11.58, 29.25], [2.76, 3.99, 29.26], [-1.66, 9.68, 29.15], [-1.66, 9.68, 27.03], [3.4, 5.89, 27.02], [-1.04, 11.59, 24.78], [2.78, 4.03, 24.85], [-1.65, 9.69, 24.88], [-1.71, 9.69, 22.69], [3.4, 5.9, 22.56], [-1.09, 11.5, 19.6], [2.75, 3.9, 19.97], [-1.73, 9.7, 20.71], [-2.93, 5.89, 31.27], [-4.19, 8.42, 31.54], [-2.29, 7.78, 29.25], [-4.82, 6.52, 29.26], [-2.93, 5.89, 29.15], [-2.92, 5.89, 27.03], [-4.18, 8.42, 27.02], [-2.26, 7.78, 24.84], [-4.84, 6.47, 24.85], [-2.92, 5.89, 24.87], [-2.92, 5.91, 22.67], [-4.19, 8.41, 22.87], [-2.17, 7.62, 19.9], [-4.87, 6.57, 19.83], [-2.62, 5.8, 20.75]], "largest_force_eV_per_A": 0.097}, "notes_on_the_results": {"warnings": ["The joined cell has rearranged, moving an atom of O in IrO₂ by 2.0 Å, and another search could end elsewhere.", "The crystals have begun to react or mix, and the values include that. These atoms have lost at least half of their shortest bonds to their own crystal, and are bonded to the other: 1 O of IrO₂ (from Ir to Ti)."]}, "run_times": ["structure search with the learned potential PET-MAD and D3 (171 atoms): 448 s on 16 vCPUs (Intel Xeon).", "r²SCAN+rVV10 relaxation of a slab in our DFT code, 4 runs (75 to 171 atoms): 87 to 1,117 s each on 16 vCPUs (AMD EPYC, Intel Xeon).", "r²SCAN+rVV10 single point of a slab in our DFT code, 3 runs (75 to 171 atoms): 66 to 345 s each on 16 vCPUs (AMD EPYC)."]}